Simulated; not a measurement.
{"formula": "Fe3PdAs8", "space_group": "P2/m", "property": "relaxed structure and formation energy", "method": {"name": "r²SCAN", "program": "dft", "known_error": "On magnetic metals in our tests, it missed measured formation enthalpies by 0.08 eV per atom and volumes by 2% on average. Its competing phases and elements may have used any of our builds. Put on one zero, their energies agreed within 0.13 meV per atom in nine of ten, but about one magnetic run in fifty ended in another state."}, "notes": ["A learned potential took the relaxation's first steps, and DFT finished it. No distortion of lower symmetry was looked for, except any that an order of spins or orbitals brings, so the crystal may be unstable against one.", "The hull is built from a list of measured and predicted phases of these elements, in the same method. Most of those were relaxed by a learned potential and then loosely by DFT, which in a few left the potential's cell as it was.", "In our tests the cohesive energies of 22 transition metals missed by 0.4 eV per atom on average, and a compound carries its elements' errors in proportion.", "The states at the Fermi level are averaged over about 0.1 eV.", "A label such as Fe1 counts that element's sites, in the structure's order.", "Our list of phases has no other structure of this formula, so none was compared.", "r²SCAN puts the magnetic metals Cr, Fe and Co too low in energy beside many of their compounds, so one that has been made can seem unstable, most of all where that element is among its competing phases. In our tests, the formation energies of CoSb, Co₂P, Zr₂Co, HfCo₂, FeGe, FeSi and Cr₃Si lay about 0.1 to 0.2 eV per atom above measured ones, but those of Pt's alloys with Cr or Fe (CrPt₃, FePt, FePt₃ and Fe₃Pt) lay about as far below.", "r²SCAN can give a metal moments that are too large, or that the real one lacks, and can choose the wrong order."], "caution": "Some of these results are doubtful; see the notes after them.", "structure": {"cell": {"a": 5.251, "b": 3.048, "c": 12.075, "beta": 90.11}, "sites": [["Fe", "1a", 0, 0, 0], ["Fe", "2n", 0.497, 0.5, 0.7522], ["Pd", "1c", 0, 0, 0.5], ["As", "2m", 0.1827, 0, 0.6935], ["As", "2m", 0.1905, 0, 0.1802], ["As", "2n", 0.3181, 0.5, 0.9329], ["As", "2n", 0.3396, 0.5, 0.4258]], "relaxed_in": "r²SCAN", "before_relaxation": {"source": "a calculated one, made by putting other elements into a structure from the Materials Project or the Crystallography Open Database and relaxing it with the learned potential PET-OMat", "space_group": "P2/m", "cell": {"a": 5.335, "b": 3.002, "c": 12.12, "beta": 90.26}, "sites": [["Fe", "1a", 0, 0, 0], ["Fe", "2n", 0.4961, 0.5, 0.7529], ["Pd", "1c", 0, 0, 0.5], ["As", "2m", 0.1786, 0, 0.6953], ["As", "2m", 0.1914, 0, 0.1747], ["As", "2n", 0.3153, 0.5, 0.9328], ["As", "2n", 0.341, 0.5, 0.4249]]}}, "values": {"formation_energy_eV_per_atom": -0.179, "energy_above_hull_meV_per_atom": 8, "cohesive_energy_eV_per_atom": 3.6, "band_gap_eV": 0.0, "states_at_fermi_level_per_eV_per_atom": 0.22, "unenhanced_sommerfeld_coefficient_mJ_per_K2_per_mol_of_atoms": 0.52, "density_g_per_cm3": 7.5, "volume_Å3_per_atom": 16.1, "magnetic_order": "ferrimagnetic", "kind_of_order_is_decided_in_this_method": false, "net_moment_μB_per_formula_unit": 0.15, "dimensions_of_bonding": 3, "is_polar": false, "nearest_neighbours_Å": {"Fe–As": 2.32, "Pd–As": 2.51}, "neighbours": {"Fe1": "6 As (2 at 2.39 and 4 at 2.40 Å) [FeAs₆ octahedron, angles 79 to 101°]", "Fe2": "6 As (1 at 2.32, 2 at 2.35 and 3 at 2.38 Å) [FeAs₆ octahedron, angles 80 to 100°]", "Pd": "6 As (4 at 2.51 and 2 at 2.52 Å) and 2 Pd at 3.05 Å [PdAs₆ octahedron, angles 75 to 105°]", "As1": "2 Fe at 2.35 Å, 1 As at 2.49 Å and 1 Pd at 2.52 Å", "As2 and As3": "3 Fe at 2.38 to 2.40 Å and 1 As at 2.49 to 2.50 Å", "As4": "1 Fe at 2.32 Å, 1 As at 2.46 Å and 2 Pd at 2.51 Å"}, "shortest_distances_of_other_pairs_Å": {"Fe–Fe": 3.05}, "lowest_mixture_of_other_formulas": [{"formula": "FeAs2", "space_group": "Pnnm", "share_of_atoms": 0.75, "formation_energy_eV_per_atom": -0.134, "structure_is_from": "the Materials Project"}, {"formula": "PdAs2", "space_group": "Pa-3", "share_of_atoms": 0.25, "formation_energy_eV_per_atom": -0.345, "structure_is_from": "the Materials Project"}], "energy_above_that_mixture_meV_per_atom": 8}, "notes_on_the_results": {"notes": ["Another order lies about as low in the rougher runs, and the net moment is small, so the kind of order isn't decided.", "Through its 6 As, Fe1 shares edges with 2 Fe, and corners with 8 Fe (Fe–As–Fe 126 to 127°). Through its 6 As, Fe2 shares edges with 2 Fe, and corners with 4 Fe (Fe–As–Fe 126 to 127°) and 4 Pd. Through its 6 As, Pd shares edges with 2 Pd, and corners with 8 Fe.", "The formation energy is relative to ferromagnetic bcc Fe, fcc Pd (ferromagnetic in r²SCAN, unlike the real metal; the moments lower that metal by about 10 meV per Pd atom) and black As (not its usual form)."]}, "run_times": {"relaxation_and_ground_state": ["The learned potential PET-OMat, first guess at the structure, which DFT may not use (12 atoms): 8 s on 4 vCPUs (Intel Xeon).", "r²SCAN single point (12 atoms, 48 k-points, spin-polarised): 6.1 min on 4 vCPUs (AMD EPYC).", "r²SCAN relaxation, 9 runs (spin-polarised): from 37 s (12 atoms, 216 k-points, 7 steps) to 2.5 min (24 atoms, 224 k-points, 6 steps) on 16 vCPUs (AMD EPYC), summing to 12 min.", "r²SCAN single point (12 atoms, 216 k-points, light settings): 17 s on 4 vCPUs (AMD EPYC).", "r²SCAN single point, 32 runs (spin-polarised): from 10 s (12 atoms, 240 k-points, light settings) to 1.8 min (12 atoms, 448 k-points) on 16 vCPUs, summing to 21 min.", "r²SCAN single point with band energies (12 atoms, 448 k-points, bands at 329 k-points, spin-polarised): 43 s on 16 vCPUs (AMD EPYC).", "Together these used 9.2 vCPU-hours."]}}